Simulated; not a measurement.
{"formula": "BaAg2SnSe2S2", "space_group": "C2", "property": "spin–orbit splittings at the band edges", "method": {"name": "r²SCAN with spin–orbit coupling", "program": "dft", "known_error": "In our tests on 11 semiconductors with no atom heavier than tellurium, r²SCAN's split-off energies were typically 5% under the measured ones (in Carrier and Wei, arXiv:cond-mat/0403409), while its gaps are usually too narrow, and its spin splittings have had only one test against measurement (Sakano et al., arXiv:1205.3005)."}, "notes": ["The bands, and so the gap, were made self-consistent with spin–orbit coupling, with no atom moved.", "Coordinates of k are in the reciprocal axes of the conventional cell.", "The remaining notes are on the crystal's structure and ground state.", "r²SCAN+rVV10 puts Cu's and Ag's filled d levels too high, so such a compound's gap is typically 0.6 to 1.1 eV too narrow, and can close."], "caution": "Some of these results are doubtful; see the notes after them.", "structure": {"cell": {"a": 10.948, "b": 6.992, "c": 7.302, "beta": 131.35}, "sites": [["Ag", "4c", 0.1836, 0, 0.6673], ["Ba", "2a", 0, 0.9824, 0], ["Sn", "2b", 0, 0.5044, 0.5], ["Se", "4c", 0.17, 0.2899, 0.8713], ["S", "4c", 0.173, 0.6984, 0.4808]], "relaxed_in": "r²SCAN+rVV10", "starting_structure": "a calculated one from the Open Quantum Materials Database"}, "values": {"r²SCAN_gap_without_the_coupling_eV": 0.59, "r²SCAN_gap_with_the_coupling_eV": 0.59, "valence_top_at": "zone-boundary point k = (1, 0, 0)", "conduction_bottom_at": "Γ", "valence_spin_splitting_meV": 0, "valence_spin_splitting_coefficient_α_eV_Å": 0.06, "conduction_spin_splitting_meV": 0, "conduction_spin_splitting_coefficient_α_eV_Å": "under 0.05"}, "ground_state": {"method": "r²SCAN+rVV10", "program": "dft", "energy_above_hull_meV_per_atom": 5, "magnetic_order": "none"}, "notes_on_the_results": {"notes": ["r²SCAN's gap with the coupling, 0.59 eV, is well under HSE06's with spin–orbit coupling, 1.09, which can make the spin splittings many times too large.", "Without the coupling, neither edge is a threefold level that lies clear of the other bands, so no split-off energy is given.", "Spins at the valence edge: the band's two branches lie within 1 meV of each other. Near the zone-boundary point k = (1, 0, 0) they part by 2αk, with a linear coefficient α of 0.06 eV Å roughly along [1 0 3], under 0.05 along [0 1 0], and next to nothing at right angles to both. The spins mix Rashba's pattern with a radial one. Their component along any one axis makes up at most 88% of their squared length, with each direction of k weighted by its splitting squared. Rashba's pattern makes up 60% of the spins' squared length, with the same weights.", "Spins at the conduction edge: the band's two branches lie within 1 meV of each other. Near Γ they have no splitting that is linear in k, or one with a coefficient under 0.05 eV Å. The fit gives about 0.026, which is too small to be resolved here."]}, "run_times": {"this_property": ["r²SCAN single point, 2 runs (8 atoms): 7 s (48 k-points) and 20 s (192 k-points) on 4 vCPUs (AMD EPYC).", "r²SCAN single point with band energies (8 atoms, 108 k-points, bands at 185 k-points): 18 s on 16 vCPUs (AMD EPYC).", "r²SCAN single point with band energies (8 atoms, 108 k-points, bands at 10 k-points): 19 s on 4 vCPUs (AMD EPYC).", "r²SCAN+SOC single point with band energies (8 atoms, 72 k-points, with a search for the band edges over many further k-points): 34 s on 16 vCPUs (AMD EPYC).", "Together these used 17 vCPU-minutes."]}}